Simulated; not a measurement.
{"title": "On bare β-Ga₂O₃(010), MoF₆ converts the oxide: one Ga atom leaves with F ligands, and the rest of the reagent stays", "sort": "conversion", "process": "A model of a step in thermal atomic layer etching. Materials and reagents are varied systematically, so this pair needn't be a known or workable etch.", "surface": "bare β-Ga₂O₃(010). The reacting atom is one of the top Ga atoms, chosen for its low coordination. It starts with 3 O as neighbours.", "notation": "Each energy is that of its equation's right side less the left, so it's negative where energy is released. What isn't in square brackets is a gas.", "series": [{"series": "On oxides, MoF₆ converts the oxide: a metal atom leaves with F ligands, and the rest of the reagent stays", "what_changes": "the surface", "here": "bare β-Ga₂O₃(010)"}, {"series": "On bare β-Ga₂O₃(010), a reagent converts the oxide: one Ga atom leaves with F ligands, and the rest of the reagent stays", "what_changes": "the reagent", "here": "MoF₆"}], "method": {"slab": "The slab was cut from the bulk crystal, with 6 planes, of which the lowest 2 are held. Its back is bare and relaxed. For this record DFT relaxed all but the 40 held atoms of the slab's 120 (Ga₄₈O₇₂), in a periodic cell of 11.59 by 12.21 Å at 104° (1.37 nm²) that is 27.5 Å high.", "dft": "Plane-wave PAW DFT in our DFT code, with a cutoff of 570 eV (around which the plane waves fade out), the Γ point alone, Gaussian smearing of 0.02 eV and a dipole correction. Each gas is one molecule in a box, at the same cutoff. Structures were converged on r²SCAN+rVV10's own forces, to 0.03 eV/Å unless a doubt says otherwise, by our optimiser, in which a learned potential only chooses the next point. Each energy is then a single point with a search for lower electronic states, magnetic ones included. The values in HSE06-D3(BJ), rev-vdW-DF2, RPBE and ωB97M-V are such single points on r²SCAN+rVV10's structures, and not those methods' own minima or saddles. RPBE has no dispersion term, so can put a state that dispersion binds, as it does a large adsorbed molecule, far too high.", "search": "Each changed surface was searched with the potential PET-MAD-S 1.6, learned from r²SCAN without spin, with D3(BJ) added, in 528 relaxations from random starts, short hot dynamics, ligands placed anew and hops of anions. Only forms in which every ligand is whole and bonded to some metal atom or the new centre, and no other metal atom has moved by over 1.6 Å, were counted. Those counts include a deeper search, from new starts and with more moves of anions, for the surface with 1 Mo in place of its Ga atom, and 3 F adsorbed. Molecules' shapes and spins were searched with the learned potential OrbMol-v2. DFT relaxed the lowest one or few of each, and its own lowest is given. A lower form may exist."}, "known_errors": ["This sort of step hasn't been checked against measurements on surfaces.", "A search with twice the effort and another seed led DFT to a form of one of the changed surfaces over 0.1 eV lower in 11 of 46 repeated cases (by up to 1.33 eV). Those repeats were made without any deeper search. On halides, slabs with 1.5 to 2.1 times the atoms changed 12 cases' energies by 0.076 eV on average (2.1% of their mean size), and by at most 0.22. VASP, on the same structures and where it found the same total moments, changed 26 cases' energies by 0.035 eV on average (1.3% of their mean size), and by at most 0.18. A finer k-mesh changed 24 cases' energies by 0.007 eV on average (0.2% of their mean size), and by at most 0.08.", "With two or more ligands on the atom, one search alone can miss a far lower form. ", "Molecules and crystals passed our check of the changes between like cases, against measured or tabulated enthalpies, which include the vibrations that these energies lack. r²SCAN+rVV10's mean errors, with their shares of the enthalpies' mean size, were 0.17 eV (5%) for 19 sublimations of halides, 0.10 eV (9%) for 13 gaseous dimers and adducts, 0.31 eV (33%) for 9 gas reactions that each exchange two to four F for Cl (half of it from InF₃ alone) and 0.33 eV (35%) for 4 reactions that form gaseous acetylacetonates. In the first two groups its values mostly lie above the enthalpies. On r²SCAN+rVV10's structures the four shares were 4, 8, 50 and 52% in HSE06-D3(BJ); 11, 10, 39 and 46% in rev-vdW-DF2; 43, 42, 41 and 53% in RPBE; 4, 5, 35 and 24% in ωB97M-V.", "Energies are electronic ones, extrapolated to no smearing, with no zero-point, thermal or entropy terms and no spin–orbit coupling. They hold for this slab and coverage, and the slab's size wasn't varied for this case.", "These are differences between minima. No barrier was calculated, nor any decomposition of the ligands, and each gas is the one written molecule, though some would condense or form larger ones.", "A conversion counts from the free reagent and the bare surface, so it includes the binding of all that stays. The merely adsorbed reagent may lie far lower, so a negative value doesn't show that the oxide is etched."], "values": [{"quantity": "energy of the conversion", "definition": "[the starting surface] + MoF₆ → [the surface with 1 Mo in place of its Ga atom, and 3 F adsorbed] + GaF₃", "eV": {"r²SCAN+rVV10": -3.88, "HSE06-D3(BJ)": -4.37, "rev-vdW-DF2": -3.43, "RPBE": -3.38, "ωB97M-V": -4.32}, "agreement": "The 4 methods with dispersion agree on the sign, and span 0.94 eV, or 24% of r²SCAN+rVV10's value. RPBE, without dispersion, has the same sign as r²SCAN+rVV10."}], "notes": ["In the converted surface, 2 of the surface's own O have changed site. That state's energy includes this, on which the methods can differ much."], "states": {"about": "All of these are r²SCAN+rVV10's, unless a key names another method. An atom's number is its place in the cell, and a bonded neighbour is any atom within about 1.3 times the sum of the covalent radii. A slab's gap and edges are those of the whole thin slab at its k-points, surface states and underside included, so they aren't the material's own. Where a molecule has no bound empty level, its LUMO is a state of its box. The dipole is the whole cell's, and is positive where its positive end is on top. Numbers differ from state to state. Positions are those of the reacting atom, its ligands and their bonded neighbours, or of the atoms around a vacancy, with the vacuum along +z.", "each": [{"state": "the starting surface", "formula": "Ga₄₈O₇₂", "bonded_neighbours_Å": {"Ga104": "O111 1.73, O116 1.79, O98 1.83"}, "bonds_that_tie_it_to_the_surface_Å": {"Ga104": [1.73, 1.79, 1.83]}, "bader_charges_e": {"Ga104": 1.85}, "gap_eV": {"r²SCAN+rVV10": 1.92, "HSE06-D3(BJ)": 3.11}, "band_edges_from_the_vacuum_eV": {"r²SCAN+rVV10": {"highest_filled": -6.41, "lowest_empty": -4.48}, "HSE06-D3(BJ)": {"highest_filled": -7.19, "lowest_empty": -4.08}}, "dipole_e_Å": 0.0, "positions_Å": "O98 4.44 11.78 12.22; Ga104 4.29 10.41 13.43; O111 2.68 9.92 13.80; O116 5.84 9.57 13.76"}, {"state": "MoF₆", "formula": "MoF₆", "bonded_neighbours_Å": {"Mo1": "F5 1.83, F4 1.83, F7 1.83, F3 1.83, F6 1.83, F2 1.83"}, "bader_charges_e": {"Mo1": 3.25, "F7": -0.54}}, {"state": "the surface with 1 Mo in place of its Ga atom, and 3 F adsorbed", "formula": "Ga₄₇MoO₇₂F₃", "other_starts_relaxed_by_dft_lie_higher_by_eV": [0.02, 0.12, 0.61, 0.67, 0.67, 0.68], "bonded_neighbours_Å": {"Mo120": "O109 1.68, O110 1.78, O115 1.82, O98 1.98, F123 2.12"}, "bonds_that_tie_it_to_the_surface_Å": {"Mo120": [1.78, 1.82, 1.98]}, "ligands'_bonds_to_metal_atoms_Å": ["F: F121–Ga101 1.89, F121–Ga103 1.94", "F: F122–Ga88 2.12, F122–Ga101 1.85", "F: F123–Ga85 1.90, F123–Mo120 2.12"], "bader_charges_e": {"Mo120": 2.78, "F121": -0.74, "F122": -0.77, "F123": -0.77, "sum over the ligands": -2.27}, "gap_eV": {"r²SCAN+rVV10": 1.93, "HSE06-D3(BJ)": 3.11}, "band_edges_from_the_vacuum_eV": {"r²SCAN+rVV10": {"highest_filled": -6.7, "lowest_empty": -4.76}, "HSE06-D3(BJ)": {"highest_filled": -7.5, "lowest_empty": -4.39}}, "dipole_e_Å": -0.25, "positions_Å": "Ga85 1.50 9.92 12.18; Ga88 4.27 13.73 12.25; O98 4.38 11.73 12.46; Ga101 1.05 12.96 13.65; Ga103 -1.20 10.76 13.73; O109 3.52 11.31 15.40; O110 6.07 11.69 14.67; O115 5.22 9.14 14.48; Mo120 4.59 10.82 14.21; F121 0.02 11.85 14.78; F122 2.74 13.71 13.73; F123 2.94 9.77 13.41"}, {"state": "GaF₃", "formula": "GaF₃", "bonded_neighbours_Å": {"Ga1": "F4 1.72, F2 1.72, F3 1.72"}, "bader_charges_e": {"Ga1": 2.07, "F2": -0.69, "F3": -0.69, "F4": -0.69}, "homo_lumo_gap_eV": {"r²SCAN+rVV10": 7.08, "HSE06-D3(BJ)": 8.57}, "positions_Å": "Ga1 8.19 8.11 8.07; F2 9.03 8.33 6.59; F3 6.98 6.89 8.19; F4 8.55 9.10 9.42"}]}, "run_times": ["r²SCAN+rVV10 relaxation in our DFT code, with the learned potential PET-MAD choosing the steps, 8 runs (120 to 123 atoms): 46 to 137 s each on 16 vCPUs (AMD EPYC, Intel Xeon).", "r²SCAN+rVV10 single point in our DFT code, with a search for lower electronic states, 8 runs (120 to 123 atoms): 66 to 178 s each on 16 vCPUs (AMD EPYC, Intel Xeon).", "search for low forms with the learned potential PET-MAD and D3(BJ), 4 runs (122 to 123 atoms): 1,712 to 3,178 s each on 16 vCPUs (AMD EPYC, Intel Xeon).", "search for low forms with the learned potential PET-MAD and D3(BJ) (120 atoms): 2,287 s on 32 vCPUs (AMD EPYC).", "rev-vdW-DF2 single point in our DFT code, with a search for lower electronic states, 2 runs (120 to 123 atoms): 42 to 60 s each on 16 vCPUs (AMD EPYC, Intel Xeon).", "RPBE single point in our DFT code, with a search for lower electronic states, 2 runs (120 to 123 atoms): 30 to 126 s each on 16 vCPUs (AMD EPYC, Intel Xeon).", "HSE06-D3(BJ) single point in our DFT code, with a search for lower electronic states (120 atoms): 12 s on one H200.", "ωB97M-V single point in our DFT code, with a search for lower electronic states (120 atoms): 27 s on one H200.", "search for a molecule's low forms with the learned potential OrbMol-v2, 2 runs (4 to 7 atoms): 16 to 17 s each on 8 vCPUs (AMD EPYC, Intel Xeon).", "r²SCAN+rVV10 relaxation of a molecule in our DFT code, with the learned potential OrbMol-v2 choosing the steps, 2 runs (4 to 7 atoms): 16 to 21 s each on 16 vCPUs (AMD EPYC).", "r²SCAN+rVV10 single point of a molecule in our DFT code, with a search for lower electronic states, 2 runs (4 to 7 atoms): 29 to 43 s each on 8 vCPUs (AMD EPYC).", "rev-vdW-DF2 single point of a molecule in our DFT code, with a search for lower electronic states, 2 runs (4 to 7 atoms): 20 s each on 8 vCPUs (AMD EPYC).", "RPBE single point of a molecule in our DFT code, with a search for lower electronic states, 2 runs (4 to 7 atoms): 10 to 12 s each on 8 vCPUs (AMD EPYC).", "HSE06-D3(BJ) single point of a molecule in our DFT code, with a search for lower electronic states (7 atoms): 9 s on one H200.", "ωB97M-V single point of a molecule in our DFT code, with a search for lower electronic states (7 atoms): 19 s on one H200.", "HSE06-D3(BJ) single point in our DFT code, with a search for lower electronic states (123 atoms): 367 s on 16 vCPUs (Intel Xeon).", "ωB97M-V single point in our DFT code, with a search for lower electronic states (123 atoms): 2,113 s on 16 vCPUs (Intel Xeon).", "HSE06-D3(BJ) single point of a molecule in our DFT code, with a search for lower electronic states (4 atoms): 23 s on 8 vCPUs (AMD EPYC).", "ωB97M-V single point of a molecule in our DFT code, with a search for lower electronic states (4 atoms): 61 s on 8 vCPUs (AMD EPYC)."]}